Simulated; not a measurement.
{"formula": "LaBiF6", "space_group": "Amm2", "property": "refractive index and optical absorption", "method": {"name": "r²SCAN with spin–orbit coupling, by independent particles, with the shift that would give HSE06's gap without the coupling, and without excitons, local fields or phonons", "program": "dft", "known_error": "In our tests it missed 15 measured gaps of compounds of Tl, Pb or Bi by 0.4 eV on average, mostly too low, and eight refractive indices were 4% too high."}, "notes": ["Each transition is smeared by 0.1 eV, which limits how well an onset is placed.", "r²SCAN misplaces the f levels of La, so the transitions from or to them are unreliable.", "The remaining notes are on the crystal's structure and ground state.", "Without spin–orbit coupling, the gap in r²SCAN of a compound of Pb, Bi or Po can be far wider than the real one, as it is in PbTe and Bi₂Te₃.", "With spin–orbit coupling a gap in r²SCAN is usually too narrow, so it needn't be nearer the real one than the gap without."], "values": {"refractive_index_at_long_wavelengths": 1.75, "electronic_permittivity": 3.07, "refractive_index_at_589_nm": 1.78, "refractive_index_at_589_nm_by_polarisation": {"along a": 1.78, "along b": 1.79, "along c": 1.75}, "birefringence_at_long_wavelengths": 0.041, "birefringence_at_589_nm": 0.042, "abbe_number": 42, "onset_of_direct_absorption_at_1_per_μm_eV": 5.62, "onset_above_band_gap_eV": 0.05, "onset_of_direct_absorption_at_10_per_μm_eV": 5.84, "direct_absorption_at_589_nm_per_μm": 0, "efficiency_of_an_ideal_solar_cell_0.5_μm_thick_by_direct_absorption_percent": 0.0}, "structure": {"cell": {"a": 7.31, "b": 3.891, "c": 7.818}, "sites": [["La", "2a", 0, 0, 0], ["Bi", "2b", 0.5, 0, 0.4684], ["F", "2a", 0, 0, 0.6919], ["F", "2b", 0.5, 0, 0.752], ["F", "4c", 0.1796, 0, 0.3885], ["F", "4c", 0.3282, 0, 0.0594]], "relaxed_in": "r²SCAN", "starting_structure": "a calculated one, made by putting other elements into a structure from the Materials Project or the Crystallography Open Database and relaxing it with the learned potential PET-OMat"}, "ground_state": {"method": "r²SCAN", "program": "dft", "energy_above_hull_meV_per_atom": 22, "magnetic_order": "none"}, "notes_on_the_results": {"notes": ["Every transition is moved up by 0.96 eV, which without the coupling would make the least direct gap 6.69 eV, as in HSE06. The coupling narrows r²SCAN's least direct gap by 1.06 eV, to 4.66 eV, which the shift makes 5.62 eV. It narrows r²SCAN's band gap by 0.99 eV, and the same change turns the 6.57 eV in HSE06 into 5.58 eV.", "The polarisations' onsets lie close together: their spread, from where one reaches 1 per μm to where all do, is 0.07 eV.", "Up to 13 eV, the mean ε₂, smoothed, has 5 peaks, of which the lowest in energy and the most prominent are 2.6 at 6.3 eV, 3.4 at 8.7 eV, 3.0 at 9.9 eV and 3.1 at 12.1 eV.", "Without the coupling, by the same functional and shift, absorption would reach 1 per μm at 6.69 eV, which is 0.12 eV above its band gap of 6.57 eV; the spread between polarisations would be 0.52 eV; the index at 589 nm would be 1.75; the Abbe number would be 51.8; a film's efficiency would be 0.0%."]}, "run_times": {"this_property": ["r²SCAN single point (8 atoms, 108 k-points): 9 s on 4 vCPUs (AMD EPYC).", "HSE06 single point with band energies (8 atoms, 75 k-points, bands at 7 k-points): 16 s on 16 vCPUs (AMD EPYC).", "r²SCAN+SOC single point with band energies (8 atoms, 108 k-points, with a search for the band edges over many further k-points): 10 s on 16 vCPUs (AMD EPYC).", "r²SCAN+SOC single point with independent-particle optics (8 atoms, 192 k-points, 12,288-point k-mesh for the optics, 78 empty bands): 15 min on 32 vCPUs (AMD EPYC).", "r²SCAN single point with independent-particle optics (8 atoms, 192 k-points, 12,288-point k-mesh for the optics, 39 empty bands): 3.5 min on 16 vCPUs (AMD EPYC).", "r²SCAN single point with independent-particle optics (8 atoms, 180 k-points, 39 empty bands): 2.8 min on 4 vCPUs (AMD EPYC).", "Together these used 9.5 vCPU-hours."]}}